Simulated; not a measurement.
{"formula": "Pt5GaAl2", "space_group": "Pbam", "property": "orbital make-up of the electronic states", "method": {"name": "r²SCAN, with Löwdin's projections of the states", "program": "our DFT code", "known_error": "In our tests on 61 crystals, our DFT code and VASP agreed within 0.05 eV on a centre and 1 point on a share nine times in ten, but another choice of orbitals often changes a share by 10 to 60% of itself, and typically moves a centre by 0.1 eV, or by 0.3 for an early metal's d and 0.7 for a metal's p."}, "notes": ["Our DFT code projects the states on free atoms' orbitals, made orthogonal by Löwdin's method, and our own script averages over energy, so counts and shares are approximate.", "A shell's centre is the mean energy of the middle 80% of its filled states, over all its element's atoms, and its marks are the means around their 10% and 90% points. Its count includes its share of the bonds, so a formally empty shell has one too.", "Energies are from the Fermi level, and states are counted down to −12 eV, or −17 for Ga 4s, Ga 4p and Al 3p. A shell may have gaps between its marks, so its centre is a mean and needn't be a level. Weight in a distant band can pull a mark far out, and the centre too.", "Densities of states are of both spins, and are converged to about 5%, except beside narrow peaks and in dips. Those at the Fermi level are averaged over about 0.1 eV, so beside a steep edge they take in its tail.", "The rest of the states lies in shells that aren't named, such as most elements' outer s, or in no orbital, as between the atoms. Most metals' empty p shells aren't projected on, so their neighbours' counts and shares take in part of that weight.", "These states are calculated without spin–orbit coupling, which would split Pt 5d."], "values": {"filled_shells": {"Pt 5d": {"electrons_per_atom": 9.0, "centre_eV": -4.14, "lower_mark_eV": -6.7, "upper_mark_eV": -1.9}, "Ga 4s": {"electrons_per_atom": 1.1, "centre_eV": -8.48, "lower_mark_eV": -10.9, "upper_mark_eV": -3.4}, "Ga 4p": {"electrons_per_atom": 2.3, "centre_eV": -5.15, "lower_mark_eV": -8.9, "upper_mark_eV": -1.6}, "Al 3p": {"electrons_per_atom": 2.1, "centre_eV": -5.44, "lower_mark_eV": -9.1, "upper_mark_eV": -1.6}}, "states_at_the_fermi_level_per_eV_per_atom": 0.32, "mean_states_per_eV_per_atom_in_ranges_from_the_fermi_level": {"−1.5 to 0 eV": 0.28, "−0.3 to 0 eV": 0.22, "0 to 0.3 eV": 0.39, "0 to 1.5 eV": 0.35}, "shares_at_the_fermi_level_percent": {"Pt 5d": 56, "Al 3p": 24, "Ga 4p": 4, "Ga 4s": 2, "the rest": 14}, "states_at_the_fermi_level_per_eV_per_atom_of_its_element": {"Pt 5d": 0.29, "Ga 4s": 0.044, "Ga 4p": 0.1, "Al 3p": 0.3}}, "structure": {"cell": {"a": 5.476, "b": 10.804, "c": 3.956}, "sites": [["Pt", "2a", 0, 0, 0], ["Pt", "4g", 0.0668, 0.2668, 0], ["Pt", "4h", 0.2112, 0.6083, 0.5], ["Ga", "2c", 0, 0.5, 0], ["Al", "4h", 0.1807, 0.8591, 0.5]], "relaxed_in": "r²SCAN", "starting_structure": "a calculated one from the Alexandria database"}, "ground_state": {"method": "r²SCAN", "program": "our DFT code", "energy_above_hull_meV_per_atom": 21, "magnetic_order": "none"}, "notes_on_the_results": {"notes": ["Within 1.5 eV of the Fermi level the density of states, per eV and atom and averaged over about 0.1 eV, is highest (0.50) at the lower end of that range. Within 1.5 eV of the Fermi level it is lowest (0.12) at −0.45 eV."]}, "run_times": {"this_property": ["Our DFT code, r²SCAN single point with density of states (16 atoms, 252 k-points, 1,224-point k-mesh for the density of states): 40 s on 16 vCPUs (AMD EPYC)."]}}